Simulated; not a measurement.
{"formula": "YAgSnS3", "space_group": "Pnma", "property": "orbital make-up of the electronic states", "method": {"name": "r²SCAN, with Löwdin's projections of the states", "program": "our DFT code", "known_error": "In our tests on 61 crystals, our DFT code and VASP agreed within 0.05 eV on a centre and 1 point on a share nine times in ten, but another choice of orbitals often changes a share by 10 to 60% of itself, and typically moves a centre by 0.1 eV, or by 0.3 for an early metal's d and 0.7 for a metal's p."}, "notes": ["Our DFT code projects the states on free atoms' orbitals, made orthogonal by Löwdin's method, and our own script averages over energy, so counts and shares are approximate.", "A shell's centre is the mean energy of the middle 80% of its filled states, over all its element's atoms, and its marks are the means around their 10% and 90% points. Its count includes its share of the bonds, so a formally empty shell has one too.", "Energies are from the valence-band top, and states are counted down to −12 eV, or −17 for Y 4d, Sn 5s, Sn 5p and S 3p. A shell may have gaps between its marks, so its centre is a mean and needn't be a level. Weight in a distant band can pull a mark far out, and the centre too.", "The shares of the highest filled and the lowest empty state are means over any states that are degenerate with them. Those within 0.3 eV can differ, since a flatter band nearby can outweigh that state.", "The rest of the states lies in shells that aren't named, such as most elements' outer s, or in no orbital, as between the atoms. Most metals' empty p shells aren't projected on, so their neighbours' counts and shares take in part of that weight.", "The d shell of Y is wide enough to take in part of the neighbours' states, so its weight in the filled states can be too high.", "These states are calculated without spin–orbit coupling, which would split Sn 5p.", "The remaining notes are on the crystal's structure and ground state.", "r²SCAN puts Cu's and Ag's filled d levels too high, so such a compound's gap is typically 0.6 to 1.1 eV too narrow, and can close."], "structure": {"cell": {"a": 11.89, "b": 3.917, "c": 12.426}, "sites": [["Ag", "4c", 0.1962, 0.25, 0.1043], ["Y", "4c", 0.4881, 0.25, 0.8498], ["Sn", "4c", 0.3314, 0.25, 0.4135], ["S", "4c", 0.0153, 0.25, 0.1938], ["S", "4c", 0.252, 0.25, 0.7967], ["S", "4c", 0.3926, 0.25, 0.05]], "relaxed_in": "r²SCAN", "starting_structure": "a calculated one from the Open Quantum Materials Database"}, "values": {"filled_shells": {"Ag 4d": {"electrons_per_atom": 9.8, "centre_eV": -3.85, "lower_mark_eV": -4.9, "upper_mark_eV": -2.2}, "Y 4d": {"electrons_per_atom": 1.7, "centre_eV": null, "lower_mark_eV": null, "upper_mark_eV": -1.5}, "Sn 5s": {"electrons_per_atom": 1.7, "centre_eV": -5.92, "lower_mark_eV": -10.0, "upper_mark_eV": -0.8}, "Sn 5p": {"electrons_per_atom": 1.9, "centre_eV": null, "lower_mark_eV": null, "upper_mark_eV": -1.0}, "S 3p": {"electrons_per_atom": 4.7, "centre_eV": -2.95, "lower_mark_eV": -5.2, "upper_mark_eV": -1.3}}, "shares_within_0.3_eV_of_the_valence_band_top_percent": {"S 3p": 51, "Ag 4d": 16, "Sn 5s": 11, "Sn 5p": 9, "Y 4d": 7, "the rest": 5}, "shares_within_0.3_eV_of_the_conduction_band_bottom_percent": {"Sn 5p": 34, "Y 4d": 22, "S 3p": 19, "Ag 4d": 2, "Sn 5s": 2, "the rest": 21}, "shares_of_the_highest_filled_state_percent": {"S 3p": 48, "Ag 4d": 17, "Sn 5p": 15, "Sn 5s": 9, "Y 4d": 6, "the rest": 5}, "shares_of_the_lowest_empty_state_percent": {"Y 4d": 29, "Sn 5p": 25, "S 3p": 13, "Sn 5s": 5, "Ag 4d": 3, "the rest": 25}}, "ground_state": {"method": "r²SCAN", "program": "our DFT code", "energy_above_hull_meV_per_atom": 49, "magnetic_order": "none"}, "notes_on_the_results": {"notes": ["Part of Y 4d lies far down, among the s bands, which pull its lower mark down to −12.4 eV, and can pull its centre too, which comes out at −4.06 eV, so neither is given as a value.", "Part of Sn 5p lies far down, among the s bands, which pull its lower mark down to −11.8 eV, and can pull its centre too, which comes out at −4.06 eV, so neither is given as a value."]}, "run_times": {"this_property": ["Our DFT code, r²SCAN single point with density of states (24 atoms, 63 k-points, 350-point k-mesh for the density of states): 50 s on 16 vCPUs (AMD EPYC)."]}}